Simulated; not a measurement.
{"formula": "Ba3Al2Ge2", "space_group": "Immm", "property": "Bader charges", "method": {"name": "r²SCAN, with Bader's analysis of the density", "program": "our DFT code", "known_error": "In our tests on over 100 crystals, our DFT code's and VASP's mean charges of an element differed by 0.01 e in the median, and by about 0.3 e at most, in perchlorates, where our DFT code's match a calculation with all the electrons."}, "notes": ["A Bader charge is not an oxidation state: in a salt it's usually smaller, and in an alloy it also counts how the atoms share the space.", "Our own script averages the atoms' charges, and gives any maximum of the density on a bond between two like atoms of a non-metal or metalloid to those atoms.", "Electrons between the atoms, as in an electride, count as an atom's unless the density has a maximum there."], "values": {"mean_charges_e": {"Ba": 1.16, "Al": 0.35, "Ge": -2.09}, "mean_basin_volumes_Å3": {"Ba": 31.5, "Al": 21.9, "Ge": 43.3}}, "structure": {"cell": {"a": 4.349, "b": 5.166, "c": 20.011}, "sites": [["Ba", "2a", 0, 0, 0], ["Ba", "4j", 0.5, 0, 0.1839], ["Al", "4i", 0, 0, 0.4353], ["Ge", "4j", 0.5, 0, 0.3651]], "relaxed_in": "r²SCAN", "starting_structure": "a calculated one from the Materials Project"}, "ground_state": {"method": "r²SCAN", "program": "our DFT code", "energy_above_hull_meV_per_atom": 0, "magnetic_order": "none"}, "run_times": {"this_property": ["Our DFT code, r²SCAN single point with Bader charges (7 atoms, 480 k-points): 23 s on 4 vCPUs (Intel Xeon)."]}}